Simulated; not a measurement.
{"formula": "Pt6CuGa2", "space_group": "P4_2/mnm", "property": "electric field gradients and quadrupole couplings", "method": {"name": "r²SCAN", "program": "dft", "known_error": "These runs use's own PAW data, which differ from the ground state's."}, "notes": ["The gradients are for atoms at rest. Vzz is the tensor's principal value of largest size. A coupling is the size of eQVzz/h, for the isotope's tabulated quadrupole moment Q (Stone, IAEA, INDC(NDS)-0833, 2021). A site's number counts its element's sites in the structure's order.", "Spin–orbit coupling is left out, which can move the gradients at and beside Pt. In our tests it moved some heavy elements' by next to nothing, and Bi's in Bi₂Se₃ by over half."], "caution": "Some of these results are doubtful; see the notes after them.", "structure": {"cell": {"a": 7.995, "c": 4.107}, "sites": [["Pt", "4f", 0.3646, 0.3646, 0], ["Pt", "8i", 0.0112, 0.3257, 0], ["Cu", "2a", 0, 0, 0], ["Ga", "4g", 0.3125, 0.6875, 0]], "relaxed_in": "r²SCAN", "starting_structure": "a calculated one from the Alexandria database"}, "values": {"sites": {"Pt1": {"Vzz_1e21_V_per_m2": 6.47, "asymmetry": 0.2, "Vzz_axis": "at right angles to c"}, "Pt2": {"Vzz_1e21_V_per_m2": 6.94, "asymmetry": 0.42, "Vzz_axis": "at right angles to c"}, "Cu": {"Vzz_1e21_V_per_m2": 2.24, "asymmetry": 0.23, "isotope": "63Cu", "quadrupole_coupling_size_MHz": 11.9, "highest_NQR_line_MHz": 6.0}, "Ga": {"Vzz_1e21_V_per_m2": 3.6, "asymmetry": 0.41, "isotope": "69Ga", "quadrupole_coupling_size_MHz": 14.9, "highest_NQR_line_MHz": 7.65}}}, "ground_state": {"method": "r²SCAN", "program": "dft", "energy_above_hull_meV_per_atom": 59, "magnetic_order": "none"}, "notes_on_the_results": {"notes": ["By Löwdin's projections in the DFT code, Pt1's d orbitals hold 9.08 electrons, and dxy + dx²−y² − (dxz + dyz)/2 − dz² is −0.03, with z along the axis of Vzz; Pt2's d orbitals hold 9.06 electrons, and dxy + dx²−y² − (dxz + dyz)/2 − dz² is −0.02, with z along the axis of Vzz. These counts move charge from anions to cations, so they compare only between sites with like neighbours, and to about 0.03 electron. A positive imbalance makes Vzz more positive, but uneven p orbitals, which aren't counted, often outweigh it.", "The gradient at Pt1 and Pt2 is what is left of large parts that cancel.", "At Cu and Ga, a coarser mesh of k-points may change the gradient by up to a quarter, or by 0.04 × 10²¹ V/m² where it is small.", "We haven't compared a gradient at Pt1 and Pt2 with measurement, so the known error doesn't cover it."]}, "run_times": {"this_property": ["r²SCAN single point with electric field gradients (18 atoms, 704 k-points): 56 s on 4 vCPUs (Intel Xeon).", "r²SCAN single point with electric field gradients on a coarser k-mesh as a check (18 atoms, 350 k-points): 34 s on 4 vCPUs (Intel Xeon).", "r²SCAN single point (18 atoms, 350 k-points): 53 s on 4 vCPUs (Intel Xeon).", "Together these used 9.5 vCPU-minutes."]}}